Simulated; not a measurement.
{"formula": "Ca8Cu3In4N5", "space_group": "Immm", "property": "plasma frequency and Fermi velocity", "method": {"name": "r²SCAN", "program": "The DFT code and BoltzTraP2 26.3.1", "known_error": "In our tests on 28 metals, its plasma frequencies missed the measured ones by 13% in the median and were mostly too high, most of all in the magnets Fe and FeSn, at 1.7 and 2.6 times the measured."}, "notes": ["BoltzTraP2 interpolated the bands from 692 irreducible k-points. The sums over the Fermi surface are at 300 K, without spin–orbit coupling. The plasma frequency is Drude's, unscreened. All electrons are taken to have one mean free path λ, which isn't calculated. Correlations that make electrons heavier are left out."], "caution": "Some of these results are doubtful; see the notes after them.", "values": {"plasma_frequency_eV": 2.66, "rms_fermi_velocity_1e5_m_per_s": 6.7, "resistivity_times_mean_free_path_1e-16_ohm_m2": 57.0, "lowest_plasma_frequency_eV": 0.77, "highest_plasma_frequency_eV": 4.46, "resistivity_times_mean_free_path_along_best_axis_1e-16_ohm_m2": 23.4, "resistivity_times_mean_free_path_along_worst_axis_1e-16_ohm_m2": 227}, "structure": {"cell": {"a": 3.618, "b": 12.151, "c": 17.74}, "sites": [["Ca", "8l", 0, 0.3467, 0.2126], ["Ca", "8l", 0, 0.3527, 0.4003], ["Cu", "2a", 0, 0, 0], ["Cu", "4i", 0, 0, 0.194], ["In", "4g", 0, 0.3378, 0], ["In", "4i", 0, 0, 0.4113], ["N", "2b", 0, 0.5, 0.5], ["N", "8l", 0, 0.154, 0.1941]], "relaxed_in": "r²SCAN", "starting_structure": "a calculated one from the Open Quantum Materials Database"}, "ground_state": {"method": "r²SCAN", "program": "dft", "energy_above_hull_meV_per_atom": 0, "magnetic_order": "none"}, "notes_on_the_results": {"notes": ["The plasma frequency is 4.46 eV along a, 0.88 along c and 0.77 along b, with a root mean square of 2.66. On their own k-mesh, these sums have 0.12 states per eV and atom at the Fermi level.", "The resistivity times λ is 23.4 × 10⁻¹⁶ Ω m² along a, 184 along c and 227 along b, with a harmonic mean of 57.0.", "Its free electrons move almost only along one direction. Such a metal often opens a gap by a Peierls distortion, which needs a larger cell or less symmetry than the relaxation allows."]}, "run_times": {"this_property": ["r²SCAN single point with band energies, 7 runs (20 atoms, 144 k-points): from 15 s (bands at 102 k-points) to 71 s (bands at 320 k-points) on 16 vCPUs (AMD EPYC), summing to 5.3 min.", "BoltzTraP2, band interpolation and Boltzmann transport, 4 runs (20 atoms): from 4 s (4 bands, 44 irreducible k-points) to 8 s (5 bands, 692 irreducible k-points) on 4 vCPUs (Intel Xeon), summing to 22 s.", "Together these used 86 vCPU-minutes."]}}